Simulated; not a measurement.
{"reaction": "GeH(NMe2)3 → GeH(NMe2)2 + NMe2", "what": "Loss of NMe2 from tris(dimethylamino)germane as a radical, in the gas", "ligands": {"NMe2": "dimethylamido"}, "about": "Each species is calculated as one uncharged molecule in vacuum, in its lowest form found, whatever its form in a real solid, liquid or vapour. Molecules are chosen to fill series, and some have never been made.", "series": ["Loss of NMe2 from MH(NMe2)3 as a radical, in the gas", "Loss of X from GeHX3 as a radical, in the gas", "Loss of NMe2 from Ge(NMe2)3Z as a radical, in the gas", "Loss of NMe2 from Ge(NMe2)ₙH₄₋ₙ as a radical, in the gas"], "method": {"program": "The DFT code, in Gaussian basis sets, with all electrons and scalar relativity (X2C).", "structures": "Shapes, conformers and spins were searched with the learned potential OrbMol-v2. The lowest few of each spin were then relaxed in PBE0-D3(BJ), which also gave the harmonic vibrations. That used x2c-TZVPPall on C and H, and the energies' basis on other atoms.", "energies": "Single points on those structures, each with a search for lower electronic states, in x2c-TZVPPall (quadruple zeta from K on) with added diffuse functions, and with no counterpoise correction. Open shells are unrestricted, and so is a singlet where that lowers it. Each species has the spin that is lowest in ωB97M-V, which is the main method. ωB97M(2) is a double hybrid.", "CCSD(T)": "On restricted Hartree–Fock orbitals, in x2c-TZVPPall, plus MP2's change on going to x2c-QZVPPall with added diffuse functions. Hf to Hg instead have cc-pwCVTZ-PP and cc-pwCVQZ-PP, with core potentials. The valence is correlated, with any shells just under it, and the rest is frozen. It isn't extrapolated to a complete basis.", "thermal_terms": "An ideal gas at 1 bar, of rigid rotors with PBE0-D3(BJ)'s unscaled harmonic vibrations. The entropy of modes under about 100 cm⁻¹ is damped by Grimme's formula. Only one conformer counts, so entropies and free energies of floppy molecules are rough. All the methods share these terms, and the spin–orbit shift.", "charges_and_bond_orders": "Intrinsic charges and spin populations come from the DFT code's own form of intrinsic atomic orbitals, and bond orders are Wiberg–Mayer indices in similar orbitals.", "spin_orbit_coupling": "Only degenerate radicals' first-order lowering is counted, from their PBE0 orbitals, or for a free atom from the DFT code's built-in PBE atom."}, "check_against_measurements": "This reaction counts as unchecked, as the check had too few cases like it. On 36 measured main-group bond enthalpies (nearly all to H, halogens or alkyls, and none of them to Ga or In), ωB97M-V is off by a mean of 10 kJ/mol (3.1%), and passes the marks that were set beforehand.", "check_of_the_search": "Of 139 random reactions that were searched again, with 2.5 times the effort and other random starts, 0 of 263 species and 2 of 32 saddles came out over 4 kJ/mol lower. The largest fall in a barrier was 41 kJ/mol (13%). The reaction enthalpies moved by a mean of 0.1 kJ/mol (0.04%). That leaves out 1 whose repeat hadn't ended.", "products_less_reactants": {"enthalpy_at_298_K_kJ_per_mol": {"ωB97M-V": 305.2, "PBE0-D3(BJ)": 287.6, "r²SCAN-D4": 265.7, "ωB97M(2)": 316.3, "CCSD(T)": 317.2}, "agreement": "The 5 values agree on its sign. They span 51 kJ/mol, or 17% of ωB97M-V's.", "its_parts_kJ_per_mol": {"ωB97M-V electronic energy": 319.9, "spin–orbit shift": 0.0, "PBE0-D3(BJ) zero-point energy": -17.4, "heating to 298 K": 2.7}, "PBE0-D3(BJ)_entropy_at_298_K_J_per_mol_K": 206, "ωB97M-V_Gibbs_energy_at_1_bar_kJ_per_mol": {"298 K": 244, "500 K": 201, "700 K": 159}, "D3(BJ)_dispersion's_part_of_PBE0's_value_kJ_per_mol": 18.7}, "the_broken_bond_in_PBE0-D3(BJ)": {"ligand": "NMe2", "distances_Å": {"Ge–N": 1.831}, "bond_order": 0.84, "relaxed_force_constant_N_per_m": 312, "ligand's_intrinsic_charge_e": -0.33, "ligand's_Bader_charge_e": -0.55, "electronic_energy_to_part_the_unrelaxed_fragments_kJ_per_mol": 312, "their_relaxation_afterwards_kJ_per_mol": {"the rest": -9, "the ligand": -2}}, "ceilings_on_the_rate": {"method": "A rough ceiling, as no path was searched: the equilibrium constant, times the rate at which the two products would rejoin if every collision of hard spheres 5 Å across did so, and at most kT/h. A barrier to rejoining, a change of spin or the need to line up makes the real rate lower, perhaps by powers of ten. It's the forward rate alone, in the high-pressure limit, so a small molecule at a reactor's pressure can be far slower, and a surface far faster. The rates aren't checked against measurements, and an error of 10 kJ/mol changes one 8-fold at 300 °C. The methods share their entropies, whose error can be tenfold too, and isn't in the spread.", "200 °C": {"log10_of_the_rate_per_s": {"ωB97M-V": -13.0, "PBE0-D3(BJ)": -11.1, "r²SCAN-D4": -8.6, "ωB97M(2)": -14.2, "CCSD(T)": -14.3}, "spread_across_methods_in_powers_of_ten": 5.7, "in_ωB97M-V": {"set_by": "the products' parting", "ΔH_kJ_per_mol": 304, "log10_of_the_prefactor_of_exp(−ΔH/RT)_per_s": 20.6}}, "300 °C": {"log10_of_the_rate_per_s": {"ωB97M-V": -7.1, "PBE0-D3(BJ)": -5.5, "r²SCAN-D4": -3.5, "ωB97M(2)": -8.1, "CCSD(T)": -8.2}, "spread_across_methods_in_powers_of_ten": 4.7, "in_ωB97M-V": {"set_by": "the products' parting", "ΔH_kJ_per_mol": 303, "log10_of_the_prefactor_of_exp(−ΔH/RT)_per_s": 20.5}}, "400 °C": {"log10_of_the_rate_per_s": {"ωB97M-V": -3.0, "PBE0-D3(BJ)": -1.7, "r²SCAN-D4": 0.0, "ωB97M(2)": -3.9, "CCSD(T)": -3.9}, "spread_across_methods_in_powers_of_ten": 4.0, "in_ωB97M-V": {"set_by": "the products' parting", "ΔH_kJ_per_mol": 303, "log10_of_the_prefactor_of_exp(−ΔH/RT)_per_s": 20.5}}}, "species": [{"species": "GeH(NMe2)3", "name": "tris(dimethylamino)germane", "formula": "C6H19GeN3", "spin": "singlet", "starts_relaxed": {"by the learned potential": 32, "by DFT, until clearly higher": 3}, "in_PBE0-D3(BJ)": {"bonds_to_the_centre": [{"ligand": "H", "count": 1, "distances_Å": {"Ge–H": 1.536}, "bond_order": 0.87, "relaxed_force_constant_N_per_m": 258, "ligand's_intrinsic_charge_e": -0.13}, {"ligand": "NMe2", "count": 3, "distances_Å": {"Ge–N": 1.831}, "bond_order": 0.84, "relaxed_force_constant_N_per_m": 312, "ligand's_intrinsic_charge_e": -0.33}], "angles_degrees": {"H–Ge–N": [106, 119], "N–Ge–N": [104, 119]}, "centre's_charge_e": {"intrinsic": 1.1, "Bader": 2.01}, "dipole_moment_D": 0.42, "highest_filled_level_eV": -5.76, "orbital_gap_eV": 5.52, "zero_point_energy_kJ_per_mol": 668.6, "entropy_at_298_K_J_per_mol_K": 506, "strongest_harmonic_infrared_bands_[cm⁻¹,km/mol]": [[998, 296], [1247, 156], [2105, 137], [2962, 573], [3020, 311]], "atoms_Å": "Ge 0.000 0.000 0.000; H -1.090 0.858 -0.660; C 0.047 -2.705 0.822; N -0.746 -1.655 0.233; C -1.686 -2.134 -0.747; H -0.596 -3.418 1.353; H 0.750 -2.288 1.545; H 0.622 -3.276 0.077; H -1.205 -2.672 -1.580; H -2.403 -2.825 -0.287; H -2.256 -1.303 -1.169; C -0.257 0.235 2.796; N 0.600 0.457 1.658; C 1.443 1.618 1.804; H 0.344 0.035 3.692; H -0.897 1.103 3.020; H -0.903 -0.626 2.622; H 2.040 1.770 0.904; H 2.128 1.487 2.650; H 0.867 2.538 1.991; C 2.672 -0.564 -0.724; N 1.475 0.160 -1.072; C 1.289 0.303 -2.492; H 2.702 -1.576 -1.156; H 3.561 -0.030 -1.085; H 2.757 -0.657 0.360; H 2.116 0.873 -2.932; H 1.240 -0.662 -3.021; H 0.366 0.848 -2.704"}}, {"species": "GeH(NMe2)2", "name": "bis(dimethylamido)hydridogermanium", "formula": "C4H13GeN2", "spin": "doublet", "⟨S²⟩_in_ωB97M-V": 0.756, "starts_relaxed": {"by the learned potential": 32, "by DFT, until clearly higher": 3}, "in_PBE0-D3(BJ)": {"bonds_to_the_centre": [{"ligand": "H", "count": 1, "distances_Å": {"Ge–H": 1.559}, "bond_order": 0.92, "relaxed_force_constant_N_per_m": 222, "ligand's_intrinsic_charge_e": -0.1}, {"ligand": "NMe2", "count": 1, "distances_Å": {"Ge–N": 1.846}, "bond_order": 0.94, "relaxed_force_constant_N_per_m": 277, "ligand's_intrinsic_charge_e": -0.27}, {"ligand": "NMe2", "count": 1, "distances_Å": {"Ge–N": 1.859}, "bond_order": 0.97, "relaxed_force_constant_N_per_m": 258, "ligand's_intrinsic_charge_e": -0.23}], "angles_degrees": {"H–Ge–N": [104, 105], "N–Ge–N": [106]}, "centre's_charge_e": {"intrinsic": 0.59, "Bader": 1.29}, "centre's_intrinsic_spin_population": 0.54, "dipole_moment_D": 0.8, "highest_filled_level_eV": -4.98, "orbital_gap_eV": 2.77, "zero_point_energy_kJ_per_mol": 448.4, "entropy_at_298_K_J_per_mol_K": 433, "strongest_harmonic_infrared_bands_[cm⁻¹,km/mol]": [[987, 135], [1955, 209], [2969, 417], [3021, 73], [3033, 85]], "atoms_Å": "Ge 0.000 0.000 0.000; H -0.913 0.848 -0.937; C 2.144 -1.769 -0.596; N 1.302 -0.711 -1.099; C 1.051 -0.830 -2.514; H 1.737 -2.770 -0.806; H 2.273 -1.684 0.484; H 3.138 -1.717 -1.056; H 1.990 -0.729 -3.073; H 0.611 -1.799 -2.791; H 0.381 -0.039 -2.852; C 2.241 1.118 1.418; N 0.861 1.274 1.045; C 0.067 1.940 2.046; H 2.668 2.099 1.657; H 2.386 0.478 2.302; H 2.807 0.698 0.586; H -0.967 2.039 1.709; H 0.460 2.948 2.220; H 0.059 1.416 3.012"}}, {"species": "NMe2", "name": "dimethylaminyl radical", "formula": "C2H6N", "smiles": "C[N]C", "spin": "doublet", "⟨S²⟩_in_ωB97M-V": 0.754}], "run_times": ["search over shapes, conformers and spins, with the learned potential OrbMol-v2, 3 runs (9 to 29 atoms): 11 to 339 s each on 4 vCPUs (AMD EPYC).", "PBE0-D3(BJ) relaxations and vibrations, in the DFT code (29 atoms): 183 s on 16 vCPUs (AMD EPYC).", "single points in four functionals, with PBE0's charges and bond orders, in the DFT code (29 atoms): 76 s on 16 vCPUs (AMD EPYC).", "PBE0-D3(BJ) relaxations and vibrations, in the DFT code (20 atoms): 421 s on 8 vCPUs (AMD EPYC).", "single points in four functionals, with PBE0's charges and bond orders, in the DFT code (20 atoms): 83 s on 8 vCPUs (AMD EPYC).", "PBE0-D3(BJ) relaxations and vibrations, in the DFT code (9 atoms): 16 s on 4 vCPUs (AMD EPYC).", "single points in four functionals, with PBE0's charges and bond orders, in the DFT code (9 atoms): 31 s on 4 vCPUs (AMD EPYC).", "CCSD(T) in a triple-zeta basis, and MP2 in a quadruple-zeta one, in the DFT code (29 atoms): 39 s on one H100.", "CCSD(T) in a triple-zeta basis, and MP2 in a quadruple-zeta one, in the DFT code, in which at least one calculation stopped for want of memory (20 atoms): 137 s on 16 vCPUs (AMD EPYC).", "CCSD(T) in a triple-zeta basis, and MP2 in a quadruple-zeta one, in the DFT code (20 atoms): 1,190 s on 32 vCPUs (AMD EPYC).", "CCSD(T) in a triple-zeta basis, and MP2 in a quadruple-zeta one, in the DFT code (9 atoms): 28 s on 8 vCPUs (AMD EPYC).", "PBE0-D3(BJ) single points of the two unrelaxed fragments, in the DFT code (20 atoms): 8 s on 8 vCPUs (AMD EPYC)."]}